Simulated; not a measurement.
{"formula": "GaAlS3", "space_group": "P2_1/m", "property": "refractive index and optical absorption", "method": {"name": "r²SCAN+rVV10 by independent particles, moved to HSE06's gap, without excitons, local fields, phonons or spin–orbit coupling", "program": "dft", "known_error": "In our tests on 54 crystals with direct gaps over 1.2 eV, it missed the refractive index measured below the gap by 3% on average, while Abbe numbers were about a quarter too high, and absorption near the edge was often only half the measured."}, "notes": ["Local fields would lower the index and the absorption most for light polarised perpendicular to its layers. In our tests on four layered semiconductors, that index less the one within the layers was 0.2 to 0.6 too high, so a large birefringence may be half the real one, and a small one many times too small or of the wrong sign.", "The onsets share the error of HSE06's gap. In our tests on 150 semiconductors to which it gave 1 to 4 eV, HSE06 missed the measured gap by 0.3 eV on average, and was up to about 1 eV too narrow in ionic ones.", "The remaining notes are on the crystal's structure and ground state.", "The gap in r²SCAN+rVV10 is typically 20 to 30% too narrow, by our tests."], "caution": "The crystal's structure or ground state is in some doubt; see the notes after the results.", "structure": {"cell": {"a": 6.779, "b": 3.518, "c": 8.88, "beta": 99.72}, "sites": [["Ga", "2e", 0.1843, 0.25, 0.3206], ["Al", "2e", 0.3263, 0.25, 0.8815], ["S", "2e", 0.435, 0.25, 0.1475], ["S", "2e", 0.7498, 0.25, 0.5328], ["S", "2e", 0.8985, 0.25, 0.1426]], "relaxed_in": "r²SCAN+rVV10", "starting_structure": "a calculated one from the Alexandria database"}, "values": {"refractive_index_at_long_wavelengths": 2.34, "electronic_permittivity": 5.46, "refractive_index_at_589_nm": 2.44, "refractive_index_at_589_nm_by_polarisation": {"at 5° from c": 2.38, "along b": 2.46, "nearly perpendicular to the bc plane": 2.47}, "birefringence_at_long_wavelengths": 0.083, "birefringence_at_589_nm": 0.094, "abbe_number": 18, "onset_of_direct_absorption_at_1_per_μm_eV": 3.4, "onset_above_band_gap_eV": 0.72, "onset_of_direct_absorption_at_10_per_μm_eV": 4.31, "direct_absorption_at_589_nm_per_μm": 0, "efficiency_of_an_ideal_solar_cell_0.5_μm_thick_by_direct_absorption_percent": 1.4}, "ground_state": {"method": "r²SCAN+rVV10", "program": "dft", "energy_above_hull_meV_per_atom": 107, "magnetic_order": "none"}, "notes_on_the_results": {"notes": ["Every transition is moved up by 0.67 eV, which makes the least direct gap 3.07 eV, as in HSE06. The band gap in HSE06 is 2.68 eV, and without phonons nothing is absorbed between the two.", "The transition across r²SCAN+rVV10's least direct gap, at Γ, is forbidden or nearly so: its Kane energy 2|p|²/m is under 0.01 eV. The first transition at that point whose mean Kane energy is 1 eV or more lies 0.25 eV higher.", "Direct absorption that is under 1 per μm, but can still matter in a thick piece, begins at the least direct gap of 3.07 eV.", "Some polarisation reaches 1 per μm at 3.34 eV, and at 3.52 eV all of them do, a spread of 0.17 eV. The first polarisation lies at 21° from a and the last along b, 90° apart.", "Up to 10 eV, the mean ε₂, smoothed by 0.1 eV, has a peak of 11 at 7.3 eV.", "Sunlight (AM1.5G) offers 4.2 mA/cm² above the band gap of 2.68 eV, of which a film 500 nm thick on a mirror, with no reflection at its front, absorbs 0.7 by direct transitions. With only the radiative loss of a perfect absorber with that gap, a film's efficiency would be 1.4%. With so indirect a gap a real film also absorbs with a phonon's help, as silicon does, and could be far more efficient.", "The remaining notes are on the crystal's structure and ground state.", "The crystal lies 107 meV per atom above another structure of this formula, one built by analogy with a form of GaCrSe₃, in space group Pnma."]}, "run_times": {"this_property": ["HSE06 single point with band energies (10 atoms, 48 k-points, bands at 5 k-points): 24 s on 16 vCPUs (Intel Xeon).", "r²SCAN+rVV10 single point with independent-particle optics (10 atoms, 84 k-points, 42-point k-mesh for the optics, 75 bands, k·p interpolation between the k-points): 73 s on 4 vCPUs (Intel Xeon).", "r²SCAN+rVV10 single point with independent-particle optics (10 atoms, 84 k-points, 1 k-point for the optics, 17 empty bands): 30 s on 4 vCPUs (Intel Xeon).", "Together these used 13 vCPU-minutes."]}}